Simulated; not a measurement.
{"formula": "Sc3Cu4Zn2", "space_group": "C2/m", "property": "plasma frequency and Fermi velocity", "method": {"name": "r²SCAN", "program": "The DFT code and BoltzTraP2 26.3.1", "known_error": "In our tests on 28 metals, its plasma frequencies missed the measured ones by 13% in the median and were mostly too high, most of all in the magnets Fe and FeSn, at 1.7 and 2.6 times the measured."}, "notes": ["BoltzTraP2 interpolated the bands from 2896 irreducible k-points. The sums over the Fermi surface are at 300 K, without spin–orbit coupling. The plasma frequency is Drude's, unscreened. All electrons are taken to have one mean free path λ, which isn't calculated. Correlations that make electrons heavier are left out."], "values": {"plasma_frequency_eV": 3.72, "rms_fermi_velocity_1e5_m_per_s": 3.62, "resistivity_times_mean_free_path_1e-16_ohm_m2": 14.2, "lowest_plasma_frequency_eV": 2.82, "highest_plasma_frequency_eV": 4.42, "resistivity_times_mean_free_path_along_best_axis_1e-16_ohm_m2": 11.0, "resistivity_times_mean_free_path_along_worst_axis_1e-16_ohm_m2": 21.0}, "structure": {"cell": {"a": 8.78, "b": 4.182, "c": 7.974, "beta": 97.94}, "sites": [["Sc", "2a", 0, 0, 0], ["Sc", "4i", 0.3706, 0, 0.6154], ["Cu", "4i", 0.0699, 0, 0.6423], ["Cu", "4i", 0.2847, 0, 0.9224], ["Zn", "4i", 0.3042, 0, 0.2355]], "relaxed_in": "r²SCAN", "starting_structure": "a calculated one from the Alexandria database"}, "ground_state": {"method": "r²SCAN", "program": "dft", "energy_above_hull_meV_per_atom": 61, "magnetic_order": "none"}, "notes_on_the_results": {"notes": ["The plasma frequency is 4.42 eV along b, 3.75 at 2° from c and 2.82 at 2° from the normal to the bc plane, with a root mean square of 3.72. On their own k-mesh, these sums have 0.65 states per eV and atom at the Fermi level.", "The resistivity times λ is 11.0 × 10⁻¹⁶ Ω m² along b, 13.7 at 3° from c and 21.0 at 3° from the normal to the bc plane, with a harmonic mean of 14.2."]}, "run_times": {"this_property": ["r²SCAN single point with band energies, 9 runs (9 atoms, 300 k-points): from 17 s (bands at 163 k-points) to 35 s (bands at 1,063 k-points) on 16 vCPUs (Intel Xeon), summing to 3.9 min.", "BoltzTraP2, band interpolation and Boltzmann transport, 4 runs (9 atoms, 6 bands): from 2 s (163 irreducible k-points) to 29 s (2,896 irreducible k-points) on 4 vCPUs (AMD EPYC), summing to 39 s.", "Together these used 65 vCPU-minutes."]}}